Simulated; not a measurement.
{"material": "amorphous Sc₀.₇Al₀.₃O₁.₅ on GaN", "family": "amorphous insulators on GaN and silicon carbide", "design": {"channel": "GaN", "host": "Sc", "guest": "Al", "share": 0.3, "nitrogen": 0}, "what": "one periodic stack of amorphous Sc₀.₇Al₀.₃O₁.₅ and GaN(0001), with two interfaces", "formula": "Al14Ga120Sc32H18N120O78", "method": "Quenched from the melt with the learned potential PET-MAD, and partly relaxed in r²SCAN with the channel's inner planes held. The barriers use this stack's line-up, HSE06 edges for the channel, and dielectric-dependent PBE0 edges for the vibrating glass. The channel is two mirrored halves, whose backs are capped with hydrogen and face each other across a gap.", "check_against_measurements": {"summary": "Barriers for holes were compared with 18 photoemission values from three groups, mostly of simple oxides on GaN. A change of insulator within one group's values was 0.63 eV off, against 1.03 eV for predicting no change, but among the metal oxides alone it was hardly better than predicting no change. Barriers for electrons failed the same check (1.6 eV off, no better than no change), and oxynitrides, the interface's own dipole and the other properties are unchecked.", "properties": {"barrier for holes": {"bar": "missed, with an error in a change of 0.63 eV, where 0.5 was allowed and predicting no change gives 1.03", "least_change_taken_as_resolved": "0.65 eV"}}, "failed": {"barrier for electrons": "an error in a change of 1.63 eV, against a bar of 0.50 and 1.60 for predicting no change"}}, "known_limit": "Against 12 measured cases on GaN and SiC, ten of this method's conduction edges were within about 0.8 eV, as often high as low. MgO's was about 3 eV too low, and that of an oxide of Al and Ti 1.5 eV too high. So a change in the barrier for electrons between insulators was no better than predicting none.", "caveats": ["By our own rule, a cell is partly crystallised if its cations' strongest Bragg peak is over half a perfect crystal's. Glassy ones have 0.15 to 0.4 of it, and some lie between.", "The hybrid's gaps of these glasses can miss those of real films by about 2 eV either way. Silica's is 9.9 eV against a measured 8.9 (Afanas'ev and Stesmans, 2000), and MgO's barriers on GaN are 2.3 eV for holes and 0.1 for electrons, against a measured 1.2 and 2.8 (Supardan and colleagues, 2019)."], "quench_ps": 14.4, "partly_crystallised": false, "strongest_bragg_peak_of_the_cations": 0.408, "barriers_ev": {"electrons": 1.905, "holes": 1.237}, "r2scan_gap_at_one_k_point_ev": 2.288, "largest_force_left_ev_angstrom": 0.099, "structure_from_learned_potential": {"lattice_angstrom": [[9.567, 5.524, 0.0], [-9.567, 5.524, 0.0], [0.0, 0.0, 45.363]], "sites_fractional": [["Ga", 0.0006, 0.4947, 0.6175], ["Ga", 0.1696, 0.823, 0.618], ["Ga", 0.0022, 0.9958, 0.6174], ["Ga", 0.1664, 0.3264, 0.62], ["Ga", 0.3319, 0.6589, 0.6186], ["Ga", 0.3303, 0.1622, 0.6202], ["Ga", 0.498, 0.4949, 0.6189], ["Ga", 0.6689, 0.8305, 0.619], ["Ga", 0.5002, 0.9935, 0.6189], ["Ga", 0.6668, 0.3282, 0.6176], ["Ga", 0.8326, 0.6601, 0.6166], ["Ga", 0.8319, 0.1572, 0.6189], ["N", 0.1674, 0.6582, 0.6031], ["N", 0.3334, 0.996, 0.6053], ["N", 0.1675, 0.163, 0.6045], ["N", 0.3305, 0.4927, 0.6045], ["N", 0.5002, 0.8273, 0.6051], ["N", 0.4983, 0.3281, 0.6049], ["N", 0.6655, 0.663, 0.6044], ["N", 0.8342, 0.9931, 0.6037], ["N", 0.6667, 0.1601, 0.6045], ["N", 0.8335, 0.4935, 0.6035], ["N", 0.0029, 0.8284, 0.6044], ["N", 0.9995, 0.3261, 0.605], ["Ga", 0.1669, 0.6656, 0.5608], ["Ga", 0.3334, 1.0, 0.5618], ["Ga", 0.1673, 0.1669, 0.5614], ["Ga", 0.3327, 0.499, 0.5616], ["Ga", 0.5001, 0.8326, 0.5616], ["Ga", 0.4994, 0.3327, 0.5617], ["Ga", 0.666, 0.6663, 0.5613], ["Ga", 0.8332, 0.9991, 0.5611], ["Ga", 0.6668, 0.1656, 0.5614], ["Ga", 0.8334, 0.4989, 0.5608], ["Ga", 0.0007, 0.8329, 0.5612], ["Ga", 0.0002, 0.3322, 0.5617], ["N", 0.0, 0.5, 0.5472], ["N", 0.1667, 0.8333, 0.5472], ["N", 0.0, 0.0, 0.5472], ["N", 0.1667, 0.3333, 0.5472], ["N", 0.3333, 0.6667, 0.5472], ["N", 0.3333, 0.1667, 0.5472], ["N", 0.5, 0.5, 0.5472], ["N", 0.6667, 0.8333, 0.5472], ["N", 0.5, 0.0, 0.5472], ["N", 0.6667, 0.3333, 0.5472], ["N", 0.8333, 0.6667, 0.5472], ["N", 0.8333, 0.1667, 0.5472], ["Ga", 0.0, 0.5, 0.504], ["Ga", 0.1667, 0.8333, 0.504], ["Ga", 0.0, 0.0, 0.504], ["Ga", 0.1667, 0.3333, 0.504], ["Ga", 0.3333, 0.6667, 0.504], ["Ga", 0.3333, 0.1667, 0.504], ["Ga", 0.5, 0.5, 0.504], ["Ga", 0.6667, 0.8333, 0.504], ["Ga", 0.5, 0.0, 0.504], ["Ga", 0.6667, 0.3333, 0.504], ["Ga", 0.8333, 0.6667, 0.504], ["Ga", 0.8333, 0.1667, 0.504], ["N", 0.1667, 0.6667, 0.4899], ["N", 0.3333, 1.0, 0.4899], ["N", 0.1667, 0.1667, 0.4899], ["N", 0.3333, 0.5, 0.4899], ["N", 0.5, 0.8333, 0.4899], ["N", 0.5, 0.3333, 0.4899], ["N", 0.6667, 0.6667, 0.4899], ["N", 0.8333, 1.0, 0.4899], ["N", 0.6667, 0.1667, 0.4899], ["N", 0.8333, 0.5, 0.4899], ["N", 0.0, 0.8333, 0.4899], ["N", 1.0, 0.3333, 0.4899], ["Ga", 0.1667, 0.6667, 0.4468], ["Ga", 0.3333, 1.0, 0.4468], ["Ga", 0.1667, 0.1667, 0.4468], ["Ga", 0.3333, 0.5, 0.4468], ["Ga", 0.5, 0.8333, 0.4468], ["Ga", 0.5, 0.3333, 0.4468], ["Ga", 0.6667, 0.6667, 0.4468], ["Ga", 0.8333, 1.0, 0.4468], ["Ga", 0.6667, 0.1667, 0.4468], ["Ga", 0.8333, 0.5, 0.4468], ["Ga", 0.0, 0.8333, 0.4468], ["Ga", 1.0, 0.3333, 0.4468], ["N", 0.0, 0.5, 0.4326], ["N", 0.1667, 0.8333, 0.4326], ["N", 0.0, 0.0, 0.4326], ["N", 0.1667, 0.3333, 0.4326], ["N", 0.3333, 0.6667, 0.4326], ["N", 0.3333, 0.1667, 0.4326], ["N", 0.5, 0.5, 0.4326], ["N", 0.6667, 0.8333, 0.4326], ["N", 0.5, 0.0, 0.4326], ["N", 0.6667, 0.3333, 0.4326], ["N", 0.8333, 0.6667, 0.4326], ["N", 0.8333, 0.1667, 0.4326], ["Ga", 0.0, 0.5, 0.3895], ["Ga", 0.1667, 0.8333, 0.3895], ["Ga", 0.0, 0.0, 0.3895], ["Ga", 0.1667, 0.3333, 0.3895], ["Ga", 0.3333, 0.6667, 0.3895], ["Ga", 0.3333, 0.1667, 0.3895], ["Ga", 0.5, 0.5, 0.3895], ["Ga", 0.6667, 0.8333, 0.3895], ["Ga", 0.5, 0.0, 0.3895], ["Ga", 0.6667, 0.3333, 0.3895], ["Ga", 0.8333, 0.6667, 0.3895], ["Ga", 0.8333, 0.1667, 0.3895], ["N", 0.1667, 0.6667, 0.3754], ["N", 0.3333, 1.0, 0.3754], ["N", 0.1667, 0.1667, 0.3754], ["N", 0.3333, 0.5, 0.3754], ["N", 0.5, 0.8333, 0.3754], ["N", 0.5, 0.3333, 0.3754], ["N", 0.6667, 0.6667, 0.3754], ["N", 0.8333, 1.0, 0.3754], ["N", 0.6667, 0.1667, 0.3754], ["N", 0.8333, 0.5, 0.3754], ["N", 0.0, 0.8333, 0.3754], ["N", 1.0, 0.3333, 0.3754], ["H", 0.3333, 1.0, 0.3529], ["H", 0.1667, 0.1667, 0.3529], ["H", 0.3333, 0.5, 0.3529], ["H", 0.5, 0.8333, 0.3529], ["H", 0.6667, 0.6667, 0.3529], ["H", 0.6667, 0.1667, 0.3529], ["H", 0.8333, 0.5, 0.3529], ["H", 0.0, 0.8333, 0.3529], ["H", 1.0, 0.3333, 0.3529], ["Ga", 0.0035, 0.505, 0.9992], ["Ga", 0.1677, 0.8378, 0.0012], ["Ga", 0.0017, 0.0043, 0.9997], ["Ga", 0.1671, 0.3362, 0.0021], ["Ga", 0.3341, 0.6729, 0.0014], ["Ga", 0.3351, 0.1724, 0.0012], ["Ga", 0.5041, 0.5043, 0.001], ["Ga", 0.6688, 0.8378, 0.9982], ["Ga", 0.5015, 0.0039, 0.0002], ["Ga", 0.6675, 0.3377, 0.0004], ["Ga", 0.8368, 0.6734, 0.9992], ["Ga", 0.837, 0.1714, 0.9986], ["N", 0.1671, 0.6708, 0.0148], ["N", 0.3355, 0.0046, 0.0143], ["N", 0.1671, 0.1693, 0.015], ["N", 0.3359, 0.5051, 0.0142], ["N", 0.5032, 0.8377, 0.0139], ["N", 0.5015, 0.3376, 0.015], ["N", 0.6693, 0.6724, 0.0139], ["N", 0.8342, 0.0037, 0.013], ["N", 0.67, 0.1701, 0.0137], ["N", 0.8364, 0.5054, 0.013], ["N", 0.002, 0.8387, 0.0145], ["N", 1.0, 0.3371, 0.0141], ["Ga", 0.1664, 0.6668, 0.0575], ["Ga", 0.3339, 0.0005, 0.0574], ["Ga", 0.1665, 0.1664, 0.0576], ["Ga", 0.3341, 0.5007, 0.0575], ["Ga", 0.5012, 0.8342, 0.0571], ["Ga", 0.5003, 0.3338, 0.0577], ["Ga", 0.6674, 0.668, 0.0569], ["Ga", 0.8334, 0.0005, 0.0566], ["Ga", 0.6674, 0.1671, 0.0569], ["Ga", 0.8339, 0.5011, 0.0566], ["Ga", 0.9999, 0.8339, 0.0573], ["Ga", 0.9993, 0.3335, 0.0572], ["N", 0.0, 0.5, 0.0714], ["N", 0.1667, 0.8333, 0.0714], ["N", 0.0, 0.0, 0.0714], ["N", 0.1667, 0.3333, 0.0714], ["N", 0.3333, 0.6667, 0.0714], ["N", 0.3333, 0.1667, 0.0714], ["N", 0.5, 0.5, 0.0714], ["N", 0.6667, 0.8333, 0.0714], ["N", 0.5, 0.0, 0.0714], ["N", 0.6667, 0.3333, 0.0714], ["N", 0.8333, 0.6667, 0.0714], ["N", 0.8333, 0.1667, 0.0714], ["Ga", 0.0, 0.5, 0.1145], ["Ga", 0.1667, 0.8333, 0.1145], ["Ga", 0.0, 0.0, 0.1145], ["Ga", 0.1667, 0.3333, 0.1145], ["Ga", 0.3333, 0.6667, 0.1145], ["Ga", 0.3333, 0.1667, 0.1145], ["Ga", 0.5, 0.5, 0.1145], ["Ga", 0.6667, 0.8333, 0.1145], ["Ga", 0.5, 0.0, 0.1145], ["Ga", 0.6667, 0.3333, 0.1145], ["Ga", 0.8333, 0.6667, 0.1145], ["Ga", 0.8333, 0.1667, 0.1145], ["N", 0.1667, 0.6667, 0.1286], ["N", 0.3333, 1.0, 0.1286], ["N", 0.1667, 0.1667, 0.1286], ["N", 0.3333, 0.5, 0.1286], ["N", 0.5, 0.8333, 0.1286], ["N", 0.5, 0.3333, 0.1286], ["N", 0.6667, 0.6667, 0.1286], ["N", 0.8333, 1.0, 0.1286], ["N", 0.6667, 0.1667, 0.1286], ["N", 0.8333, 0.5, 0.1286], ["N", 0.0, 0.8333, 0.1286], ["N", 1.0, 0.3333, 0.1286], ["Ga", 0.1667, 0.6667, 0.1718], ["Ga", 0.3333, 1.0, 0.1718], ["Ga", 0.1667, 0.1667, 0.1718], ["Ga", 0.3333, 0.5, 0.1718], ["Ga", 0.5, 0.8333, 0.1718], ["Ga", 0.5, 0.3333, 0.1718], ["Ga", 0.6667, 0.6667, 0.1718], ["Ga", 0.8333, 1.0, 0.1718], ["Ga", 0.6667, 0.1667, 0.1718], ["Ga", 0.8333, 0.5, 0.1718], ["Ga", 0.0, 0.8333, 0.1718], ["Ga", 1.0, 0.3333, 0.1718], ["N", 0.0, 0.5, 0.1859], ["N", 0.1667, 0.8333, 0.1859], ["N", 0.0, 0.0, 0.1859], ["N", 0.1667, 0.3333, 0.1859], ["N", 0.3333, 0.6667, 0.1859], ["N", 0.3333, 0.1667, 0.1859], ["N", 0.5, 0.5, 0.1859], ["N", 0.6667, 0.8333, 0.1859], ["N", 0.5, 0.0, 0.1859], ["N", 0.6667, 0.3333, 0.1859], ["N", 0.8333, 0.6667, 0.1859], ["N", 0.8333, 0.1667, 0.1859], ["Ga", 0.0, 0.5, 0.229], ["Ga", 0.1667, 0.8333, 0.229], ["Ga", 0.0, 0.0, 0.229], ["Ga", 0.1667, 0.3333, 0.229], ["Ga", 0.3333, 0.6667, 0.229], ["Ga", 0.3333, 0.1667, 0.229], ["Ga", 0.5, 0.5, 0.229], ["Ga", 0.6667, 0.8333, 0.229], ["Ga", 0.5, 0.0, 0.229], ["Ga", 0.6667, 0.3333, 0.229], ["Ga", 0.8333, 0.6667, 0.229], ["Ga", 0.8333, 0.1667, 0.229], ["N", 0.1667, 0.6667, 0.2431], ["N", 0.3333, 1.0, 0.2431], ["N", 0.1667, 0.1667, 0.2431], ["N", 0.3333, 0.5, 0.2431], ["N", 0.5, 0.8333, 0.2431], ["N", 0.5, 0.3333, 0.2431], ["N", 0.6667, 0.6667, 0.2431], ["N", 0.8333, 1.0, 0.2431], ["N", 0.6667, 0.1667, 0.2431], ["N", 0.8333, 0.5, 0.2431], ["N", 0.0, 0.8333, 0.2431], ["N", 1.0, 0.3333, 0.2431], ["H", 0.3333, 1.0, 0.2656], ["H", 0.1667, 0.1667, 0.2656], ["H", 0.3333, 0.5, 0.2656], ["H", 0.5, 0.8333, 0.2656], ["H", 0.6667, 0.6667, 0.2656], ["H", 0.6667, 0.1667, 0.2656], ["H", 0.8333, 0.5, 0.2656], ["H", 0.0, 0.8333, 0.2656], ["H", 1.0, 0.3333, 0.2656], ["O", 0.5028, 0.175, 0.9135], ["O", 0.0168, 0.0215, 0.9588], ["O", 0.5351, 0.3404, 0.7581], ["O", 0.3573, 0.6499, 0.7604], ["Sc", 0.1764, 0.1832, 0.8795], ["O", 0.058, 0.9944, 0.8602], ["Sc", 0.8266, 0.4818, 0.6828], ["Al", 0.2777, 0.5152, 0.7868], ["O", 0.8832, 0.9941, 0.8159], ["O", 0.499, 0.0044, 0.9591], ["O", 0.49, 0.6578, 0.9132], ["O", 0.8373, 0.8194, 0.702], ["O", 0.0382, 0.6833, 0.9129], ["O", 0.097, 0.4761, 0.7932], ["Sc", 0.21, 0.7201, 0.8791], ["O", 0.1895, 0.3539, 0.8552], ["Sc", 0.1788, 0.1455, 0.6945], ["Sc", 0.1775, 0.9359, 0.7535], ["O", 0.3281, 0.1585, 0.6614], ["O", 0.3249, 0.3356, 0.7136], ["O", 0.1788, 0.0402, 0.9156], ["O", 0.6646, 0.3196, 0.6584], ["O", 0.6753, 0.1633, 0.7632], ["Al", 0.9913, 0.5535, 0.7779], ["Sc", 0.5103, 0.3469, 0.9315], ["O", 0.3626, 0.9194, 0.757], ["O", 0.8423, 0.8433, 0.91], ["Sc", 0.5018, 0.8413, 0.9317], ["Al", 0.2783, 0.7407, 0.7447], ["Sc", 0.0002, 0.3187, 0.6822], ["O", 0.8234, 0.3142, 0.7139], ["O", 0.9681, 0.8636, 0.7574], ["O", 0.0049, 0.9898, 0.6588], ["Sc", 0.0212, 0.822, 0.6791], ["O", 0.4923, 0.5131, 0.6588], ["O", 0.6481, 0.3254, 0.9604], ["Sc", 0.4876, 0.8251, 0.6849], ["O", 0.49, 0.4734, 0.8626], ["O", 0.325, 0.6574, 0.6596], ["Al", 0.5275, 0.0311, 0.7436], ["Sc", 0.8556, 0.9138, 0.8565], ["O", 0.8605, 0.0649, 0.8792], ["O", 0.1514, 0.8212, 0.8491], ["O", 0.9367, 0.6157, 0.8061], ["O", 0.3273, 0.6788, 0.9601], ["O", 0.6247, 0.9884, 0.8396], ["O", 0.8455, 0.1844, 0.9569], ["O", 0.5324, 0.1619, 0.7195], ["Al", 0.1834, 0.9926, 0.8364], ["O", 0.0304, 0.5471, 0.8598], ["O", 0.6661, 0.8437, 0.9567], ["O", 0.1586, 0.9643, 0.7072], ["O", 0.5105, 0.669, 0.7071], ["Sc", 0.6684, 0.183, 0.9364], ["O", 0.5093, 0.5099, 0.9598], ["Al", 0.1707, 0.6811, 0.9408], ["O", 0.306, 0.175, 0.8449], ["Sc", 0.3862, 0.3685, 0.8255], ["Sc", 0.525, 0.7835, 0.8276], ["O", 0.3144, 0.8284, 0.9161], ["O", 0.8496, 0.1362, 0.6586], ["Sc", 0.8579, 0.6906, 0.7345], ["Sc", 0.7331, 0.1276, 0.8696], ["O", 0.2074, 0.131, 0.7516], ["O", 0.1666, 0.8319, 0.96], ["O", 0.8511, 0.2446, 0.8336], ["Sc", 0.4982, 0.1584, 0.6769], ["O", 0.5002, 0.9912, 0.6602], ["Sc", 0.6628, 0.6473, 0.6826], ["O", 0.9071, 0.1334, 0.7684], ["O", 0.8271, 0.6472, 0.657], ["O", 0.6118, 0.9465, 0.7251], ["O", 0.6548, 0.0155, 0.9117], ["O", 0.1727, 0.3333, 0.9613], ["O", 0.3214, 0.3346, 0.9147], ["O", 0.1929, 0.5294, 0.9111], ["O", 0.6076, 0.8685, 0.7867], ["O", 0.3052, 0.7695, 0.7067], ["O", 0.9912, 0.6531, 0.7032], ["Sc", 0.816, 0.1365, 0.7329], ["O", 0.8452, 0.708, 0.9594], ["Al", 0.6604, 0.4933, 0.7775], ["Sc", 0.0135, 0.3534, 0.9309], ["O", 0.3764, 0.5668, 0.82], ["Al", 0.6586, 0.5779, 0.8468], ["Al", 0.8565, 0.9842, 0.677], ["O", 0.1682, 0.3179, 0.6616], ["Sc", 0.7593, 0.0709, 0.8021], ["O", 0.3719, 0.7203, 0.8622], ["Al", 0.1748, 0.1804, 0.9409], ["Sc", 0.359, 0.541, 0.8746], ["Sc", 0.847, 0.0225, 0.9248], ["Al", 0.1613, 0.6448, 0.6819], ["O", 0.3166, 0.379, 0.7807], ["O", 0.9583, 0.1239, 0.7052], ["O", 0.0004, 0.4863, 0.6589], ["Sc", 0.6798, 0.6774, 0.9327], ["O", 0.1546, 0.9811, 0.7991], ["O", 0.667, 0.7411, 0.8452], ["Sc", 0.3375, 0.0174, 0.9332], ["O", 0.3271, 0.1785, 0.9603], ["O", 0.1545, 0.7798, 0.6574], ["Sc", 0.3372, 0.5073, 0.9397], ["Sc", 0.5748, 0.749, 0.751], ["Al", 0.9869, 0.6648, 0.8408], ["Sc", 0.3312, 0.4886, 0.6874], ["O", 0.6831, 0.511, 0.913], ["O", 0.6052, 0.4744, 0.8141], ["Sc", 0.0068, 0.8478, 0.933], ["O", 0.8349, 0.3243, 0.9059], ["O", 0.8284, 0.6197, 0.8604], ["Sc", 0.8571, 0.5205, 0.8977], ["O", 0.0368, 0.5175, 0.9588], ["O", 0.6784, 0.6458, 0.7606], ["O", 0.1543, 0.4918, 0.7019], ["O", 0.111, 0.6943, 0.7568], ["O", 0.0475, 0.1946, 0.9159], ["Al", 0.6799, 0.3108, 0.7403], ["Sc", 0.0116, 0.03, 0.781], ["Sc", 0.0412, 0.3954, 0.8362], ["O", 0.7044, 0.5186, 0.7087], ["O", 0.6834, 0.8468, 0.6611], ["O", 0.807, 0.4741, 0.7613], ["Al", 0.3548, 0.2991, 0.7504]]}, "structure_after_r2scan": {"lattice_angstrom": [[9.567, 5.524, 0.0], [-9.567, 5.524, 0.0], [0.0, 0.0, 45.363]], "sites_fractional": [["Ga", 0.9978, 0.4941, 0.6176], ["Ga", 0.1666, 0.8223, 0.618], ["Ga", 0.9999, 0.9955, 0.6175], ["Ga", 0.1644, 0.3264, 0.6197], ["Ga", 0.3293, 0.6584, 0.6184], ["Ga", 0.3277, 0.1616, 0.6203], ["Ga", 0.4956, 0.4951, 0.6187], ["Ga", 0.6665, 0.8305, 0.6189], ["Ga", 0.4981, 0.9935, 0.6188], ["Ga", 0.664, 0.3278, 0.6176], ["Ga", 0.8298, 0.6594, 0.6168], ["Ga", 0.8299, 0.1572, 0.6187], ["N", 0.1649, 0.6575, 0.6031], ["N", 0.3311, 0.9955, 0.6053], ["N", 0.1652, 0.1624, 0.6046], ["N", 0.3284, 0.4927, 0.6043], ["N", 0.498, 0.8272, 0.6051], ["N", 0.4958, 0.3278, 0.6049], ["N", 0.6636, 0.6631, 0.6043], ["N", 0.8323, 0.993, 0.6037], ["N", 0.6647, 0.1601, 0.6045], ["N", 0.8312, 0.4933, 0.6037], ["N", 0.0002, 0.828, 0.6045], ["N", 0.9976, 0.3262, 0.6049], ["Ga", 0.1666, 0.6655, 0.5608], ["Ga", 0.3332, 1.0, 0.5619], ["Ga", 0.1671, 0.1668, 0.5615], ["Ga", 0.3324, 0.4989, 0.5615], ["Ga", 0.4998, 0.8326, 0.5617], ["Ga", 0.4991, 0.3326, 0.5618], ["Ga", 0.6659, 0.6665, 0.5614], ["Ga", 0.8331, 0.9991, 0.5611], ["Ga", 0.6667, 0.1657, 0.5615], ["Ga", 0.8333, 0.499, 0.5609], ["Ga", 0.0003, 0.8329, 0.5614], ["Ga", 0.0001, 0.3323, 0.5618], ["N", 0.0, 0.5, 0.5472], ["N", 0.1667, 0.8333, 0.5472], ["N", 0.0, 0.0, 0.5472], ["N", 0.1667, 0.3333, 0.5472], ["N", 0.3333, 0.6667, 0.5472], ["N", 0.3333, 0.1667, 0.5472], ["N", 0.5, 0.5, 0.5472], ["N", 0.6667, 0.8333, 0.5472], ["N", 0.5, 0.0, 0.5472], ["N", 0.6667, 0.3333, 0.5472], ["N", 0.8333, 0.6667, 0.5472], ["N", 0.8333, 0.1667, 0.5472], ["Ga", 0.0, 0.5, 0.504], ["Ga", 0.1667, 0.8333, 0.504], ["Ga", 0.0, 0.0, 0.504], ["Ga", 0.1667, 0.3333, 0.504], ["Ga", 0.3333, 0.6667, 0.504], ["Ga", 0.3333, 0.1667, 0.504], ["Ga", 0.5, 0.5, 0.504], ["Ga", 0.6667, 0.8333, 0.504], ["Ga", 0.5, 0.0, 0.504], ["Ga", 0.6667, 0.3333, 0.504], ["Ga", 0.8333, 0.6667, 0.504], ["Ga", 0.8333, 0.1667, 0.504], ["N", 0.1667, 0.6667, 0.4899], ["N", 0.3333, 1.0, 0.4899], ["N", 0.1667, 0.1667, 0.4899], ["N", 0.3333, 0.5, 0.4899], ["N", 0.5, 0.8333, 0.4899], ["N", 0.5, 0.3333, 0.4899], ["N", 0.6667, 0.6667, 0.4899], ["N", 0.8333, 1.0, 0.4899], ["N", 0.6667, 0.1667, 0.4899], ["N", 0.8333, 0.5, 0.4899], ["N", 0.0, 0.8333, 0.4899], ["N", 1.0, 0.3333, 0.4899], ["Ga", 0.1667, 0.6667, 0.4468], ["Ga", 0.3333, 1.0, 0.4468], ["Ga", 0.1667, 0.1667, 0.4468], ["Ga", 0.3333, 0.5, 0.4468], ["Ga", 0.5, 0.8333, 0.4468], ["Ga", 0.5, 0.3333, 0.4468], ["Ga", 0.6667, 0.6667, 0.4468], ["Ga", 0.8333, 1.0, 0.4468], ["Ga", 0.6667, 0.1667, 0.4468], ["Ga", 0.8333, 0.5, 0.4468], ["Ga", 0.0, 0.8333, 0.4468], ["Ga", 1.0, 0.3333, 0.4468], ["N", 0.0, 0.5, 0.4326], ["N", 0.1667, 0.8333, 0.4326], ["N", 0.0, 0.0, 0.4326], ["N", 0.1667, 0.3333, 0.4326], ["N", 0.3333, 0.6667, 0.4326], ["N", 0.3333, 0.1667, 0.4326], ["N", 0.5, 0.5, 0.4326], ["N", 0.6667, 0.8333, 0.4326], ["N", 0.5, 0.0, 0.4326], ["N", 0.6667, 0.3333, 0.4326], ["N", 0.8333, 0.6667, 0.4326], ["N", 0.8333, 0.1667, 0.4326], ["Ga", 0.0, 0.5, 0.3895], ["Ga", 0.1667, 0.8333, 0.3895], ["Ga", 0.0, 0.0, 0.3895], ["Ga", 0.1667, 0.3333, 0.3895], ["Ga", 0.3333, 0.6667, 0.3895], ["Ga", 0.3333, 0.1667, 0.3895], ["Ga", 0.5, 0.5, 0.3895], ["Ga", 0.6667, 0.8333, 0.3895], ["Ga", 0.5, 0.0, 0.3895], ["Ga", 0.6667, 0.3333, 0.3895], ["Ga", 0.8333, 0.6667, 0.3895], ["Ga", 0.8333, 0.1667, 0.3895], ["N", 0.1667, 0.6667, 0.3754], ["N", 0.3333, 1.0, 0.3754], ["N", 0.1667, 0.1667, 0.3754], ["N", 0.3333, 0.5, 0.3754], ["N", 0.5, 0.8333, 0.3754], ["N", 0.5, 0.3333, 0.3754], ["N", 0.6667, 0.6667, 0.3754], ["N", 0.8333, 1.0, 0.3754], ["N", 0.6667, 0.1667, 0.3754], ["N", 0.8333, 0.5, 0.3754], ["N", 0.0, 0.8333, 0.3754], ["N", 1.0, 0.3333, 0.3754], ["H", 0.3333, 1.0, 0.3529], ["H", 0.1667, 0.1667, 0.3529], ["H", 0.3333, 0.5, 0.3529], ["H", 0.5, 0.8333, 0.3529], ["H", 0.6667, 0.6667, 0.3529], ["H", 0.6667, 0.1667, 0.3529], ["H", 0.8333, 0.5, 0.3529], ["H", 0.0, 0.8333, 0.3529], ["H", 1.0, 0.3333, 0.3529], ["Ga", 0.004, 0.507, 0.9996], ["Ga", 0.1682, 0.8392, 0.0005], ["Ga", 0.0028, 0.0059, 0.9995], ["Ga", 0.1669, 0.337, 0.0027], ["Ga", 0.3347, 0.6762, 0.0017], ["Ga", 0.3355, 0.1736, 0.0006], ["Ga", 0.5064, 0.506, 0.0016], ["Ga", 0.6697, 0.8398, 0.9984], ["Ga", 0.5021, 0.0054, 0.9996], ["Ga", 0.6677, 0.3387, 0.0], ["Ga", 0.8377, 0.6752, 0.9992], ["Ga", 0.8371, 0.1727, 0.999], ["N", 0.1677, 0.673, 0.015], ["N", 0.3361, 0.006, 0.0138], ["N", 0.1682, 0.1705, 0.015], ["N", 0.337, 0.5075, 0.014], ["N", 0.5044, 0.8403, 0.014], ["N", 0.5017, 0.338, 0.0149], ["N", 0.671, 0.6748, 0.0141], ["N", 0.8356, 0.0055, 0.0132], ["N", 0.6699, 0.1713, 0.0136], ["N", 0.8363, 0.5065, 0.013], ["N", 0.0033, 0.8405, 0.0143], ["N", 0.0001, 0.3388, 0.0144], ["Ga", 0.1663, 0.6673, 0.0576], ["Ga", 0.3338, 0.0007, 0.057], ["Ga", 0.1666, 0.1663, 0.0576], ["Ga", 0.3341, 0.5012, 0.0573], ["Ga", 0.5014, 0.8347, 0.0571], ["Ga", 0.5002, 0.3336, 0.0576], ["Ga", 0.6678, 0.6685, 0.057], ["Ga", 0.8336, 0.0007, 0.0566], ["Ga", 0.6673, 0.1671, 0.0568], ["Ga", 0.8339, 0.5011, 0.0566], ["Ga", 0.0003, 0.8343, 0.0571], ["Ga", 0.9991, 0.3338, 0.0573], ["N", 0.0, 0.5, 0.0714], ["N", 0.1667, 0.8333, 0.0714], ["N", 0.0, 0.0, 0.0714], ["N", 0.1667, 0.3333, 0.0714], ["N", 0.3333, 0.6667, 0.0714], ["N", 0.3333, 0.1667, 0.0714], ["N", 0.5, 0.5, 0.0714], ["N", 0.6667, 0.8333, 0.0714], ["N", 0.5, 0.0, 0.0714], ["N", 0.6667, 0.3333, 0.0714], ["N", 0.8333, 0.6667, 0.0714], ["N", 0.8333, 0.1667, 0.0714], ["Ga", 0.0, 0.5, 0.1145], ["Ga", 0.1667, 0.8333, 0.1145], ["Ga", 0.0, 0.0, 0.1145], ["Ga", 0.1667, 0.3333, 0.1145], ["Ga", 0.3333, 0.6667, 0.1145], ["Ga", 0.3333, 0.1667, 0.1145], ["Ga", 0.5, 0.5, 0.1145], ["Ga", 0.6667, 0.8333, 0.1145], ["Ga", 0.5, 0.0, 0.1145], ["Ga", 0.6667, 0.3333, 0.1145], ["Ga", 0.8333, 0.6667, 0.1145], ["Ga", 0.8333, 0.1667, 0.1145], ["N", 0.1667, 0.6667, 0.1286], ["N", 0.3333, 1.0, 0.1286], ["N", 0.1667, 0.1667, 0.1286], ["N", 0.3333, 0.5, 0.1286], ["N", 0.5, 0.8333, 0.1286], ["N", 0.5, 0.3333, 0.1286], ["N", 0.6667, 0.6667, 0.1286], ["N", 0.8333, 1.0, 0.1286], ["N", 0.6667, 0.1667, 0.1286], ["N", 0.8333, 0.5, 0.1286], ["N", 0.0, 0.8333, 0.1286], ["N", 1.0, 0.3333, 0.1286], ["Ga", 0.1667, 0.6667, 0.1718], ["Ga", 0.3333, 1.0, 0.1718], ["Ga", 0.1667, 0.1667, 0.1718], ["Ga", 0.3333, 0.5, 0.1718], ["Ga", 0.5, 0.8333, 0.1718], ["Ga", 0.5, 0.3333, 0.1718], ["Ga", 0.6667, 0.6667, 0.1718], ["Ga", 0.8333, 1.0, 0.1718], ["Ga", 0.6667, 0.1667, 0.1718], ["Ga", 0.8333, 0.5, 0.1718], ["Ga", 0.0, 0.8333, 0.1718], ["Ga", 1.0, 0.3333, 0.1718], ["N", 0.0, 0.5, 0.1859], ["N", 0.1667, 0.8333, 0.1859], ["N", 0.0, 0.0, 0.1859], ["N", 0.1667, 0.3333, 0.1859], ["N", 0.3333, 0.6667, 0.1859], ["N", 0.3333, 0.1667, 0.1859], ["N", 0.5, 0.5, 0.1859], ["N", 0.6667, 0.8333, 0.1859], ["N", 0.5, 0.0, 0.1859], ["N", 0.6667, 0.3333, 0.1859], ["N", 0.8333, 0.6667, 0.1859], ["N", 0.8333, 0.1667, 0.1859], ["Ga", 0.0, 0.5, 0.229], ["Ga", 0.1667, 0.8333, 0.229], ["Ga", 0.0, 0.0, 0.229], ["Ga", 0.1667, 0.3333, 0.229], ["Ga", 0.3333, 0.6667, 0.229], ["Ga", 0.3333, 0.1667, 0.229], ["Ga", 0.5, 0.5, 0.229], ["Ga", 0.6667, 0.8333, 0.229], ["Ga", 0.5, 0.0, 0.229], ["Ga", 0.6667, 0.3333, 0.229], ["Ga", 0.8333, 0.6667, 0.229], ["Ga", 0.8333, 0.1667, 0.229], ["N", 0.1667, 0.6667, 0.2431], ["N", 0.3333, 1.0, 0.2431], ["N", 0.1667, 0.1667, 0.2431], ["N", 0.3333, 0.5, 0.2431], ["N", 0.5, 0.8333, 0.2431], ["N", 0.5, 0.3333, 0.2431], ["N", 0.6667, 0.6667, 0.2431], ["N", 0.8333, 1.0, 0.2431], ["N", 0.6667, 0.1667, 0.2431], ["N", 0.8333, 0.5, 0.2431], ["N", 0.0, 0.8333, 0.2431], ["N", 1.0, 0.3333, 0.2431], ["H", 0.3333, 1.0, 0.2656], ["H", 0.1667, 0.1667, 0.2656], ["H", 0.3333, 0.5, 0.2656], ["H", 0.5, 0.8333, 0.2656], ["H", 0.6667, 0.6667, 0.2656], ["H", 0.6667, 0.1667, 0.2656], ["H", 0.8333, 0.5, 0.2656], ["H", 0.0, 0.8333, 0.2656], ["H", 1.0, 0.3333, 0.2656], ["O", 0.5023, 0.1763, 0.9131], ["O", 0.0183, 0.024, 0.9587], ["O", 0.5227, 0.3372, 0.7576], ["O", 0.344, 0.6419, 0.7586], ["Sc", 0.1203, 0.1538, 0.877], ["O", 0.0265, 0.9629, 0.8579], ["Sc", 0.8182, 0.4777, 0.6832], ["Al", 0.2642, 0.5073, 0.7849], ["O", 0.8847, 0.0002, 0.8135], ["O", 0.4991, 0.0064, 0.9584], ["O", 0.4887, 0.6586, 0.9147], ["O", 0.8301, 0.8176, 0.702], ["O", 0.0371, 0.684, 0.9126], ["O", 0.0859, 0.4732, 0.7924], ["Sc", 0.2074, 0.7182, 0.8785], ["O", 0.1764, 0.3515, 0.8554], ["Sc", 0.1729, 0.1399, 0.6962], ["Sc", 0.1684, 0.9296, 0.7529], ["O", 0.3225, 0.156, 0.6615], ["O", 0.3194, 0.3366, 0.7133], ["O", 0.174, 0.0437, 0.9143], ["O", 0.6577, 0.3174, 0.6582], ["O", 0.6634, 0.159, 0.7636], ["Al", 0.9798, 0.5513, 0.7779], ["Sc", 0.5083, 0.3492, 0.9309], ["O", 0.3518, 0.9121, 0.7568], ["O", 0.8395, 0.8459, 0.9112], ["Sc", 0.5024, 0.8435, 0.9313], ["Al", 0.2654, 0.7345, 0.7439], ["Sc", 0.9973, 0.3165, 0.6818], ["O", 0.8103, 0.3128, 0.7142], ["O", 0.9605, 0.8639, 0.7564], ["O", 0.9983, 0.9873, 0.6589], ["Sc", 0.0114, 0.8172, 0.6789], ["O", 0.487, 0.515, 0.6583], ["O", 0.6466, 0.325, 0.9602], ["Sc", 0.4788, 0.8232, 0.6847], ["O", 0.4777, 0.4679, 0.8628], ["O", 0.3186, 0.6563, 0.6593], ["Al", 0.5166, 0.0265, 0.7439], ["Sc", 0.8291, 0.9131, 0.8525], ["O", 0.8894, 0.0834, 0.8783], ["O", 0.1472, 0.8174, 0.848], ["O", 0.9307, 0.6158, 0.8065], ["O", 0.329, 0.686, 0.9606], ["O", 0.6519, 0.9705, 0.8434], ["O", 0.8439, 0.186, 0.9575], ["O", 0.5224, 0.1571, 0.7197], ["Al", 0.165, 0.9839, 0.835], ["O", 0.0244, 0.5454, 0.8602], ["O", 0.6665, 0.8473, 0.9571], ["O", 0.1516, 0.9565, 0.7067], ["O", 0.5038, 0.6689, 0.7069], ["Sc", 0.6673, 0.1841, 0.936], ["O", 0.5132, 0.5125, 0.9606], ["Al", 0.1712, 0.6813, 0.9401], ["O", 0.272, 0.1658, 0.8451], ["Sc", 0.3652, 0.3622, 0.8263], ["Sc", 0.5133, 0.7667, 0.8278], ["O", 0.3152, 0.8306, 0.9151], ["O", 0.8455, 0.1356, 0.6584], ["Sc", 0.8473, 0.6877, 0.7347], ["Sc", 0.7479, 0.1325, 0.8704], ["O", 0.1962, 0.1271, 0.7478], ["O", 0.1676, 0.8341, 0.9593], ["O", 0.8439, 0.2435, 0.8329], ["Sc", 0.492, 0.1564, 0.6768], ["O", 0.4958, 0.9904, 0.66], ["Sc", 0.6564, 0.6472, 0.6826], ["O", 0.8946, 0.13, 0.767], ["O", 0.819, 0.6442, 0.6571], ["O", 0.6009, 0.9426, 0.7251], ["O", 0.6635, 0.0175, 0.9112], ["O", 0.1714, 0.3352, 0.9621], ["O", 0.3239, 0.3502, 0.9165], ["O", 0.1905, 0.5337, 0.9132], ["O", 0.5922, 0.8657, 0.7874], ["O", 0.2953, 0.7671, 0.7062], ["O", 0.9824, 0.6491, 0.703], ["Sc", 0.8034, 0.1346, 0.7319], ["O", 0.8462, 0.7097, 0.9596], ["Al", 0.6459, 0.4884, 0.7776], ["Sc", 0.013, 0.3561, 0.9323], ["O", 0.37, 0.5623, 0.8164], ["Al", 0.6465, 0.563, 0.8465], ["Al", 0.8509, 0.9834, 0.677], ["O", 0.1635, 0.3188, 0.6611], ["Sc", 0.7521, 0.0667, 0.8014], ["O", 0.363, 0.7015, 0.8627], ["Al", 0.1784, 0.1868, 0.9401], ["Sc", 0.3455, 0.5233, 0.8798], ["Sc", 0.8497, 0.0241, 0.9265], ["Al", 0.1517, 0.6417, 0.6817], ["O", 0.2915, 0.3621, 0.7803], ["O", 0.95, 0.1216, 0.7053], ["O", 0.9926, 0.483, 0.6589], ["Sc", 0.6797, 0.6789, 0.9331], ["O", 0.152, 0.9854, 0.7972], ["O", 0.6613, 0.7267, 0.842], ["Sc", 0.3345, 0.0187, 0.9321], ["O", 0.3263, 0.1798, 0.9596], ["O", 0.1443, 0.7747, 0.6571], ["Sc", 0.3399, 0.5117, 0.9431], ["Sc", 0.5625, 0.7461, 0.7508], ["Al", 0.9784, 0.6617, 0.8414], ["Sc", 0.3256, 0.4881, 0.687], ["O", 0.6818, 0.5121, 0.9132], ["O", 0.5876, 0.4592, 0.814], ["Sc", 0.0056, 0.8482, 0.9326], ["O", 0.835, 0.3223, 0.9057], ["O", 0.8152, 0.6023, 0.8604], ["Sc", 0.8548, 0.5182, 0.8977], ["O", 0.037, 0.5209, 0.9593], ["O", 0.6661, 0.6425, 0.7609], ["O", 0.1476, 0.4903, 0.7017], ["O", 0.099, 0.6906, 0.7563], ["O", 0.0477, 0.1997, 0.9175], ["Al", 0.6684, 0.307, 0.7407], ["Sc", 0.0109, 0.037, 0.7781], ["Sc", 0.035, 0.3971, 0.8355], ["O", 0.6962, 0.5179, 0.7087], ["O", 0.6786, 0.8465, 0.6609], ["O", 0.7946, 0.4707, 0.7619], ["Al", 0.3439, 0.2959, 0.7498]]}, "definitions": "The barrier for holes is the channel's valence edge less the insulator's, and that for electrons is the insulator's conduction edge less the channel's. By our own rule, the glass's valence edge passes over one filled level for every 20 anions, which in oxides usually puts it 0.2 to 0.7 eV under the highest, and with nitrogen can put it further. Its conduction edge passes over up to as many empty levels that are spread over fewer than ten atoms.", "run_times": ["r²SCAN and HSE06 on the channel's crystal (4 atoms): 11 s on 16 vCPUs (Intel Xeon).", "melt, quench and vibrations of the glass with PET-MAD, 6 runs (110 atoms): 3,512 to 3,776 s each on 4 vCPUs (AMD EPYC).", "r²SCAN relaxation of the glass in the DFT code, 6 runs (110 atoms): 151 to 468 s each on 16 vCPUs (AMD EPYC).", "levels of the glass in the DFT code, once with HSE06 and twice with dielectric-dependent PBE0, 6 runs (110 atoms): 297 to 659 s each on 16 vCPUs (AMD EPYC, Intel Xeon).", "melt and quench of the insulator on the channel with PET-MAD, 10 runs (292 atoms): 882 to 1,529 s each on 16 vCPUs (AMD EPYC, Intel Xeon).", "r²SCAN relaxation of the stack in the DFT code, 10 runs (382 atoms): 391 to 1,156 s each on 16 vCPUs (Intel Xeon)."]}